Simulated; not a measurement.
{"reaction": "Ru(thd)2(CO)2 → Ru(thd)(CO)2 + thd", "what": "Loss of thd from dicarbonylbis(2,2,6,6-tetramethyl-3,5-heptanedionato)ruthenium as a radical, in the gas", "ligands": {"thd": "2,2,6,6-tetramethyl-3,5-heptanedionato", "CO": "carbonyl"}, "about": "Each species is calculated as one uncharged molecule in vacuum, in its lowest form found, whatever its form in a real solid, liquid or vapour. Molecules are chosen to fill series, and some have never been made.", "series": ["Loss of X from Ru(CO)2X2 as a radical, in the gas"], "method": {"program": "The DFT code, in Gaussian basis sets, with all electrons and scalar relativity (X2C).", "structures": "Shapes, conformers and spins were searched with the learned potential OrbMol-v2. The lowest few of each spin were then relaxed in PBE0-D3(BJ), which also gave the harmonic vibrations. That used x2c-TZVPPall on C and H, and the energies' basis on other atoms.", "energies": "Single points on those structures, each with a search for lower electronic states, in x2c-TZVPPall (quadruple zeta from K on) with added diffuse functions, and with no counterpoise correction. Open shells are unrestricted, and so is a singlet where that lowers it. Each species has the spin that is lowest in ωB97M-V, which is the main method. ωB97M(2) is a double hybrid. Its second-order term can fail badly for a partly filled d shell, above all in the first row.", "thermal_terms": "An ideal gas at 1 bar, of rigid rotors with PBE0-D3(BJ)'s unscaled harmonic vibrations. The entropy of modes under about 100 cm⁻¹ is damped by Grimme's formula. Only one conformer counts, so entropies and free energies of floppy molecules are rough. All the methods share these terms, and the spin–orbit shift.", "charges_and_bond_orders": "Intrinsic charges and spin populations come from the DFT code's own form of intrinsic atomic orbitals, and bond orders are Wiberg–Mayer indices in similar orbitals.", "spin_orbit_coupling": "Its shift is that of self-consistent two-component PBE0, in a triple-zeta basis with spin–orbit core potentials on heavy atoms. A light degenerate radical has its first-order lowering instead, and a free F, Cl or Br atom has its hydride's shift plus that lowering (an atom's from the DFT code's built-in PBE atom)."}, "check_against_measurements": "This reaction counts as unchecked, as the check had too few cases like it. On 30 measured transition metals' bond enthalpies (nearly all to F, Cl or methyl, and none of them to Zr or Hf), ωB97M-V is off by a mean of 18 kJ/mol (4.8%), and passes the marks that were set beforehand.", "check_of_the_search": "Of 139 random reactions that were searched again, with 2.5 times the effort and other random starts, 0 of 263 species and 2 of 32 saddles came out over 4 kJ/mol lower. The largest fall in a barrier was 41 kJ/mol (13%). The reaction enthalpies moved by a mean of 0.1 kJ/mol (0.04%). That leaves out 1 whose repeat hadn't ended.", "products_less_reactants": {"enthalpy_at_298_K_kJ_per_mol": {"ωB97M-V": 332.5, "PBE0-D3(BJ)": 315.2, "r²SCAN-D4": 334.5, "ωB97M(2)": 357.8}, "agreement": "The 4 values agree on its sign. They span 43 kJ/mol, or 13% of ωB97M-V's.", "its_parts_kJ_per_mol": {"ωB97M-V electronic energy": 345.6, "spin–orbit shift": -0.3, "PBE0-D3(BJ) zero-point energy": -15.6, "heating to 298 K": 2.8}, "PBE0-D3(BJ)_entropy_at_298_K_J_per_mol_K": 250, "ωB97M-V_Gibbs_energy_at_1_bar_kJ_per_mol": {"298 K": 258, "500 K": 206, "700 K": 154}, "D3(BJ)_dispersion's_part_of_PBE0's_value_kJ_per_mol": 37.1}, "the_broken_bond_in_PBE0-D3(BJ)": {"ligand": "thd", "binds": "by 2 of its 2 possible donor atoms", "distances_Å": {"Ru–O": [2.039, 2.049]}, "sum_of_those_bonds'_orders": 0.73, "ligand's_intrinsic_charge_e": -0.46, "ligand's_Bader_charge_e": -0.59, "electronic_energy_to_part_the_unrelaxed_fragments_kJ_per_mol": 477, "their_relaxation_afterwards_kJ_per_mol": {"the rest": -99, "the ligand": -49}}, "ceilings_on_the_rate": {"method": "A rough ceiling, as no path was searched: the equilibrium constant, times the rate at which the two products would rejoin if every collision of hard spheres 5 Å across did so, and at most kT/h. A barrier to rejoining, a change of spin or the need to line up makes the real rate lower, perhaps by powers of ten. It's the forward rate alone, in the high-pressure limit, so a small molecule at a reactor's pressure can be far slower, and a surface far faster. The rates aren't checked against measurements, and an error of 10 kJ/mol changes one 8-fold at 300 °C. The methods share their entropies, whose error can be tenfold too, and isn't in the spread.", "200 °C": {"log10_of_the_rate_per_s": {"ωB97M-V": -13.9, "PBE0-D3(BJ)": -12.0, "r²SCAN-D4": -14.1, "ωB97M(2)": -16.7}, "spread_across_methods_in_powers_of_ten": 4.7, "in_ωB97M-V": {"set_by": "the products' parting", "ΔH_kJ_per_mol": 332, "log10_of_the_prefactor_of_exp(−ΔH/RT)_per_s": 22.7}}, "300 °C": {"log10_of_the_rate_per_s": {"ωB97M-V": -7.5, "PBE0-D3(BJ)": -5.9, "r²SCAN-D4": -7.7, "ωB97M(2)": -9.8}, "spread_across_methods_in_powers_of_ten": 3.9, "in_ωB97M-V": {"set_by": "the products' parting", "ΔH_kJ_per_mol": 331, "log10_of_the_prefactor_of_exp(−ΔH/RT)_per_s": 22.6}}, "400 °C": {"log10_of_the_rate_per_s": {"ωB97M-V": -3.0, "PBE0-D3(BJ)": -1.7, "r²SCAN-D4": -3.2, "ωB97M(2)": -5.0}, "spread_across_methods_in_powers_of_ten": 3.3, "in_ωB97M-V": {"set_by": "the products' parting", "ΔH_kJ_per_mol": 330, "log10_of_the_prefactor_of_exp(−ΔH/RT)_per_s": 22.6}}}, "species": [{"species": "Ru(thd)2(CO)2", "name": "dicarbonylbis(2,2,6,6-tetramethyl-3,5-heptanedionato)ruthenium", "formula": "C24H38O6Ru", "spin": "singlet", "spins_tried": ["singlet", "triplet", "quintet"], "starts_relaxed": {"by the learned potential": 62, "by DFT, until clearly higher": 6}, "in_PBE0-D3(BJ)": {"bonds_to_the_centre": [{"ligand": "thd", "count": 2, "binds": "by 2 of its 2 possible donor atoms", "distances_Å": {"Ru–O": [2.039, 2.049]}, "sum_of_those_bonds'_orders": 0.73, "ligand's_intrinsic_charge_e": -0.46}, {"ligand": "CO", "count": 2, "distances_Å": {"Ru–C": 1.862}, "bond_order": 1.06, "relaxed_force_constant_N_per_m": 316, "ligand's_intrinsic_charge_e": -0.01}], "angles_degrees": {"C–Ru–C": [90], "C–Ru–O": [92, 93, 176], "O–Ru–O": [84, 91, 173]}, "centre's_charge_e": {"intrinsic": 0.93, "Bader": 1.41}, "dipole_moment_D": 3.28, "highest_filled_level_eV": -6.27, "orbital_gap_eV": 5.05, "zero_point_energy_kJ_per_mol": 1535.0, "entropy_at_298_K_J_per_mol_K": 885, "strongest_harmonic_infrared_bands_[cm⁻¹,km/mol]": [[1491, 353], [1568, 804], [1627, 652], [2088, 782], [2149, 809]], "atoms_Å": "Ru 0.000 0.000 0.000; C -1.764 4.359 -0.668; C -2.069 3.362 -1.790; C -3.470 2.779 -1.585; C -2.014 4.080 -3.130; C -1.072 2.211 -1.663; O -1.114 1.633 -0.539; C -0.224 1.869 -2.719; C 0.739 0.856 -2.720; C 1.559 0.563 -3.978; C 1.281 1.518 -5.132; C 3.042 0.641 -3.609; C 1.211 -0.864 -4.412; O 1.033 0.092 -1.755; H -2.487 5.177 -0.694; H -0.765 4.785 -0.783; H -1.820 3.873 0.305; H -3.531 2.240 -0.640; H -4.209 3.583 -1.582; H -3.725 2.088 -2.392; H -2.750 4.887 -3.136; H -2.252 3.412 -3.960; H -1.034 4.526 -3.313; H -0.322 2.442 -3.622; H 1.509 2.552 -4.869; H 1.911 1.245 -5.980; H 0.242 1.464 -5.464; H 3.315 1.651 -3.296; H 3.653 0.378 -4.475; H 3.276 -0.045 -2.796; H 1.800 -1.138 -5.290; H 0.153 -0.947 -4.672; H 1.422 -1.573 -3.612; C -3.243 1.347 3.061; C -3.193 -0.175 2.890; C -2.395 -0.795 4.039; C -4.612 -0.726 2.912; C -2.442 -0.450 1.586; O -1.244 -0.041 1.615; C -3.083 -1.079 0.515; C -2.537 -1.347 -0.742; C -3.349 -2.064 -1.821; C -3.451 -1.118 -3.021; C -2.568 -3.317 -2.225; C -4.748 -2.464 -1.375; O -1.369 -1.038 -1.117; H -3.740 1.598 4.001; H -2.238 1.767 3.072; H -3.801 1.814 2.246; H -2.878 -0.564 4.991; H -2.346 -1.882 3.940; H -1.379 -0.406 4.060; H -4.630 -1.811 2.788; H -5.069 -0.497 3.877; H -5.237 -0.277 2.138; H -4.100 -1.385 0.676; H -4.033 -0.230 -2.767; H -3.950 -1.625 -3.850; H -2.462 -0.799 -3.347; H -2.471 -4.008 -1.384; H -1.569 -3.055 -2.571; H -3.093 -3.836 -3.031; H -4.724 -3.151 -0.527; H -5.255 -2.972 -2.197; H -5.352 -1.596 -1.102; C 1.252 1.031 0.914; O 2.016 1.665 1.474; C 0.898 -1.546 0.518; O 1.447 -2.495 0.832"}}, {"species": "Ru(thd)(CO)2", "name": "dicarbonyl(2,2,6,6-tetramethyl-3,5-heptanedionato)ruthenium", "formula": "C13H19O4Ru", "spin": "doublet", "⟨S²⟩_in_ωB97M-V": 0.754, "spins_tried": ["doublet", "quartet"], "starts_relaxed": {"by the learned potential": 46, "by DFT, until clearly higher": 4}, "in_PBE0-D3(BJ)": {"bonds_to_the_centre": [{"ligand": "thd", "count": 1, "binds": "by 2 of its 2 possible donor atoms", "distances_Å": {"Ru–O": [2.047, 2.047]}, "sum_of_those_bonds'_orders": 0.64, "ligand's_intrinsic_charge_e": -0.53}, {"ligand": "CO", "count": 2, "distances_Å": {"Ru–C": 1.86}, "bond_order": 1.13, "relaxed_force_constant_N_per_m": 339, "ligand's_intrinsic_charge_e": -0.07}], "angles_degrees": {"C–Ru–C": [89], "C–Ru–O": [92, 179], "O–Ru–O": [87]}, "centre's_charge_e": {"intrinsic": 0.68, "Bader": 1.02}, "centre's_intrinsic_spin_population": 1.08, "dipole_moment_D": 3.85, "highest_filled_level_eV": -6.66, "orbital_gap_eV": 3.75, "zero_point_energy_kJ_per_mol": 788.6, "entropy_at_298_K_J_per_mol_K": 613, "strongest_harmonic_infrared_bands_[cm⁻¹,km/mol]": [[1574, 511], [1626, 508], [2066, 994], [2137, 903], [3123, 199]], "atoms_Å": "Ru 0.000 0.000 0.000; C 3.711 2.753 -1.060; C 4.083 1.287 -0.820; C 4.567 1.113 0.623; C 5.199 0.889 -1.776; C 2.811 0.458 -0.982; O 1.880 0.789 -0.186; C 2.728 -0.560 -1.932; C 1.610 -1.367 -2.149; C 1.617 -2.459 -3.216; C 2.929 -2.558 -3.980; C 0.482 -2.152 -4.197; C 1.339 -3.791 -2.514; O 0.516 -1.282 -1.510; H 4.587 3.387 -0.902; H 2.924 3.070 -0.377; H 3.363 2.907 -2.084; H 3.791 1.407 1.329; H 4.840 0.074 0.822; H 5.448 1.734 0.794; H 5.512 -0.146 -1.627; H 4.906 1.016 -2.820; H 6.068 1.525 -1.597; H 3.593 -0.738 -2.544; H 3.160 -1.635 -4.516; H 3.767 -2.797 -3.323; H 2.853 -3.357 -4.720; H -0.473 -2.091 -3.677; H 0.421 -2.942 -4.949; H 0.655 -1.205 -4.714; H 1.284 -4.593 -3.253; H 0.395 -3.753 -1.970; H 2.135 -4.036 -1.807; C -1.702 -0.736 0.146; O -2.746 -1.193 0.232; C -0.442 1.177 1.371; O -0.707 1.903 2.213"}}, {"species": "thd", "name": "the neutral radical of the 2,2,6,6-tetramethyl-3,5-heptanedionato ligand", "formula": "C11H19O2", "smiles": "CC(C)(C)C(=O)C=C([O])C(C)(C)C", "spin": "doublet", "⟨S²⟩_in_ωB97M-V": 0.768}], "run_times": ["search over shapes, conformers and spins, with the learned potential OrbMol-v2, 3 runs (32 to 69 atoms): 176 to 2,154 s each on 4 vCPUs (AMD EPYC).", "PBE0-D3(BJ) relaxations and vibrations, in the DFT code (69 atoms): 337 s on one H200.", "single points in four functionals, with PBE0's charges and bond orders, in the DFT code (69 atoms): 73 s on one H200.", "PBE0-D3(BJ) relaxations and vibrations, in the DFT code, 2 runs (32 to 37 atoms): 229 to 3,480 s each on 16 vCPUs (AMD EPYC).", "single points in four functionals, with PBE0's charges and bond orders, in the DFT code, 2 runs (32 to 37 atoms): 104 to 551 s each on 16 vCPUs (AMD EPYC).", "PBE0 single points without and with spin–orbit coupling, in the DFT code (69 atoms): 106 s on 32 vCPUs (AMD EPYC).", "PBE0 single points without and with spin–orbit coupling, in the DFT code (37 atoms): 260 s on 16 vCPUs (AMD EPYC).", "PBE0 single points without and with spin–orbit coupling, in the DFT code (32 atoms): 446 s on 8 vCPUs (AMD EPYC).", "PBE0-D3(BJ) single points of the two unrelaxed fragments, in the DFT code (37 atoms): 43 s on 32 vCPUs (AMD EPYC)."]}